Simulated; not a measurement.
{"material": "amorphous Ga₀.₇La₀.₃O₁.₅ on monolayer WS₂", "family": "amorphous insulators on monolayer channels", "design": {"channel": "WS2", "host": "Ga", "guest": "La", "share": 0.3, "nitrogen": 0}, "what": "band alignment of amorphous Ga₀.₇La₀.₃O₁.₅ and monolayer WS₂, as the mean of 16 stacks", "method": "A stack is periodic, with one perfect trigonal prismatic sheet of 12 formula units between the two faces of a film of the insulator. The film was melted and quenched alone by the learned potential PET-MAD, with every mass set to 25 u, and four hydrogens on each face, which extra anions balance (two H₂O in an oxide). Restraints kept it within 21 Å, the anions apart, and each hydrogen on an anion near its face. That potential, with D3's dispersion, laid the sheet on the film and set the stack's height. Then r²SCAN+rVV10 relaxed its atoms for up to about eight steps at Γ, and r²SCAN at one other k-point lined up the sheet and the film's middle by the potentials at their atoms. The insulator's edges are medians over 6 cells of the glass alone, which PET-MAD quenched and r²SCAN relaxed. They are from PBE0 with 1/ε∞ of exact exchange, in one snapshot of PET-MAD's zero-point and 300 K vibrations. The sheet is cut from the 2H crystal, as r²SCAN+rVV10 relaxes that. Its edges are the free sheet's in HSE06, each moved as spin–orbit coupling moves r²SCAN's. The code is our DFT code, but for the crystal, the spin–orbit shifts and the glass's ε∞, which are VASP's. The optical permittivity is from r²SCAN in VASP.", "check_against_measurements": {"summary": "This method failed its check, against 20 barriers for holes by photoemission on MoS₂ and WS₂ of one or more layers. A change of insulator was 1.31 eV off (root mean square), where 0.5 was allowed and predicting no change gives 1.28. The values were 1.0 eV off, and the worst, one each of TiO₂ and ZnO, 2.5 eV. Three changes of channel on silica were 0.95 eV off, against 0.57. Six conduction edges by internal photoemission were from 0.4 eV too low to 1.4 eV too high. These figures are from before hydrogen was tethered to the anions in the melt. The channel's gap, which the barrier for electrons subtracts, is unchecked, as are the density, the permittivity and the bonds.", "properties": {}}, "caveats": ["The barriers rest on the dipoles of the film's faces, which the potential and the assumed amount of hydrogen set, and the standard errors leave that out. The potential feels no long-range field, and nothing keeps a film unpolarised. So a stack's barriers are for the film's middle, between faces whose own can differ by 2 eV. An insulator that is grown on a sheet may meet it quite differently, and its screening of the sheet's gap isn't included.", "A stack has a gap if r²SCAN gives it over 0.3 eV at its one k-point. The others are averaged in, and the mean is unsound if they are the majority.", "By our own rule, a cell is partly crystallised if its cations' strongest Bragg peak is over half a perfect crystal's. Glassy ones have 0.15 to 0.4 of it, and some lie between.", "The hybrid's gaps of these glasses can miss those of real films by about 2 eV either way. Silica's is 9.9 eV against a measured 8.9 (Afanas'ev and Stesmans, 2000).", "The quick quench leaves defects in some films, such as molecules of water, or silicon with under four anions."], "percent_of_stacks_with_a_gap": 100.0, "channel_gap_ev": 2.09, "values": {"electron_barrier_ev": 1.283, "hole_barrier_ev": 1.693, "insulator_gap_ev": 5.065, "density_g_cm3": 5.318, "optical_permittivity": 3.57}, "standard_errors_of_sampling": {"electron_barrier_ev": 0.086, "hole_barrier_ev": 0.088, "insulator_gap_ev": 0.105, "density_g_cm3": 0.058, "optical_permittivity": 0.032}, "standard_deviation_between_stacks_ev": 0.261, "with_the_glass_edges_from": {"r2scan": {"electron_barrier_ev": 0.623, "hole_barrier_ev": 0.52}, "hse06": {"electron_barrier_ev": 0.956, "hole_barrier_ev": 1.229}, "dielectric_dependent_pbe0_at_rest": {"electron_barrier_ev": 1.377, "hole_barrier_ev": 1.817}}, "partly_crystallised_but_counted_with_the_rest": {"stacks": "0 of 16", "cells_of_the_glass": "0 of 6"}, "estimate_for_four_sheets": {"how": "No such stack was calculated. Four free sheets' edges are placed by the potentials at their outermost sheet's atoms, in the monolayer's line-up. They are from a 6×6 k-mesh, which can widen the gap by about 0.1 eV.", "electron_barrier_ev": 1.318, "hole_barrier_ev": 2.074, "channel_gap_ev": 1.674}, "definitions": "The barrier for holes is the channel's valence edge less the insulator's, and that for electrons is the insulator's conduction edge less the channel's. By our own rule, the glass's valence edge passes over one filled level for every 20 anions, which in oxides usually puts it 0.2 to 0.7 eV under the highest, and with nitrogen can put it further. Its conduction edge passes over up to as many empty levels that are spread over fewer than ten atoms.", "run_times": ["r²SCAN and HSE06 on the channel in our DFT code, 2 runs (3 to 12 atoms): 22 to 28 s each on 16 vCPUs (AMD EPYC, Intel Xeon).", "melt, quench and vibrations of the glass with PET-MAD, 6 runs (110 atoms): 2,266 to 2,457 s each on 4 vCPUs (AMD EPYC).", "r²SCAN relaxation of the glass in our DFT code, 6 runs (110 atoms): 172 to 294 s each on 16 vCPUs (AMD EPYC, Intel Xeon).", "levels of the glass in our DFT code, once with HSE06 and twice with dielectric-dependent PBE0, 6 runs (110 atoms): 344 to 837 s each on 16 vCPUs (AMD EPYC, Intel Xeon).", "melt and quench of the film with PET-MAD, 16 runs (137 atoms): 1,818 to 2,913 s each on 4 vCPUs (AMD EPYC).", "relaxation of the sheet on the film with PET-MAD and D3, 16 runs (173 atoms): 175 to 677 s each on 4 vCPUs (AMD EPYC, Intel Xeon).", "r²SCAN+rVV10 relaxation of the stack in our DFT code, 16 runs (173 atoms): 71 to 348 s each on 16 vCPUs (AMD EPYC, Intel Xeon)."]}